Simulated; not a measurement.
{"formula": "CaAu11In", "space_group": "C2/m", "property": "electric field gradients and quadrupole couplings", "method": {"name": "r²SCAN", "program": "dft", "known_error": "These runs use's own PAW data, which differ from the ground state's."}, "notes": ["The gradients are for atoms at rest. Vzz is the tensor's principal value of largest size. A coupling is the size of eQVzz/h, for the isotope's tabulated quadrupole moment Q (Stone, IAEA, INDC(NDS)-0833, 2021). A site's number counts its element's sites in the structure's order.", "Spin–orbit coupling is left out, which can move the gradients at and beside Au and In. In our tests it moved some heavy elements' by next to nothing, and Bi's in Bi₂Se₃ by over half."], "caution": "Some of these results are doubtful; see the notes after them.", "structure": {"cell": {"a": 5.613, "b": 12.898, "c": 7.47, "beta": 110.8}, "sites": [["Ca", "2a", 0, 0, 0], ["Au", "2c", 0, 0, 0.5], ["Au", "4e", 0.25, 0.25, 0], ["Au", "8j", 0.0989, 0.3926, 0.2141], ["Au", "8j", 0.1599, 0.1753, 0.34], ["In", "2d", 0, 0.5, 0.5]], "relaxed_in": "r²SCAN", "starting_structure": "a calculated one from the Alexandria database"}, "values": {"sites": {"Ca": {"Vzz_1e21_V_per_m2": 0.32, "asymmetry": 0.43, "isotope": "43Ca", "quadrupole_coupling_size_MHz": 0.313, "highest_NQR_line_MHz": 0.066}, "Au1": {"Vzz_1e21_V_per_m2": 9.88, "asymmetry": 0.04, "Vzz_axis": "at 43° to its shortest bond (to In)", "isotope": "197Au", "quadrupole_coupling_size_MHz": 131, "highest_NQR_line_MHz": 65.3}, "Au2": {"Vzz_1e21_V_per_m2": 19.1, "asymmetry": 0.87, "Vzz_axis": "at 72° to its shortest bond (to Au)", "isotope": "197Au", "quadrupole_coupling_size_MHz": 253, "highest_NQR_line_MHz": 142}, "Au3": {"Vzz_1e21_V_per_m2": -19.7, "asymmetry": 0.14, "Vzz_axis": "at 24° to its shortest bond (to Au)", "isotope": "197Au", "quadrupole_coupling_size_MHz": 261, "highest_NQR_line_MHz": 131}, "Au4": {"Vzz_1e21_V_per_m2": -12.6, "asymmetry": 0.65, "Vzz_axis": "at 19° to its shortest bond (to Au)", "isotope": "197Au", "quadrupole_coupling_size_MHz": 167, "highest_NQR_line_MHz": 89.1}, "In": {"Vzz_1e21_V_per_m2": -9.39, "asymmetry": 0.05, "isotope": "115In", "quadrupole_coupling_size_MHz": 175, "highest_NQR_line_MHz": 29.2}}}, "ground_state": {"method": "r²SCAN", "program": "dft", "energy_above_hull_meV_per_atom": 35, "magnetic_order": "none"}, "notes_on_the_results": {"notes": ["By Löwdin's projections in the DFT code, Au2's d orbitals hold 9.74 electrons, and dxy + dx²−y² − (dxz + dyz)/2 − dz² is −0.02, with z along the axis of Vzz; Au3's d orbitals hold 9.74 electrons, and dxy + dx²−y² − (dxz + dyz)/2 − dz² is +0.04, with z along the axis of Vzz; Au4's d orbitals hold 9.79 electrons, and dxy + dx²−y² − (dxz + dyz)/2 − dz² is +0.02, with z along the axis of Vzz. These counts move charge from anions to cations, so they compare only between sites with like neighbours, and to about 0.03 electron. A positive imbalance makes Vzz more positive, but uneven p orbitals, which aren't counted, often outweigh it.", "The gradient at Au1, Au2, Au3 and Au4 is less sure than the known error says. Those of linear gold(I) were 11 to 38% too small, and those of square-planar gold(III) up to 1.9 mm/s off, most of all where the measured one is near zero.", "At Ca and In, a coarser mesh of k-points may change the gradient by up to a quarter, or by 0.04 × 10²¹ V/m² where it is small.", "Where the asymmetry is near 1, Vzz's sign and axis say little."]}, "run_times": {"this_property": ["r²SCAN single point with electric field gradients (13 atoms, 756 k-points): 2.0 min on 16 vCPUs (Intel Xeon).", "r²SCAN single point with electric field gradients on a coarser k-mesh as a check (13 atoms, 384 k-points): 1.9 min on 4 vCPUs (Intel Xeon).", "r²SCAN single point (13 atoms, 384 k-points): 51 s on 16 vCPUs (Intel Xeon).", "Together these used 53 vCPU-minutes."]}}